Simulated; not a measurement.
{"formula": "AgGaS2", "space_group": "I-42d", "property": "point defect", "of": {"defect": "Ag on Ga's site"}, "method": {"name": "HSE06 supercell at one k-point, with the atoms relaxed from where r²SCAN left them after a search in PBEsol, and corrected for its size, with r²SCAN's changes of energy in a larger supercell of 96 atoms", "program": "VASP 6.6.1, with our DFT code for the band gap and the permittivities, and pydefect 0.10.1 for the correction", "known_error": "This sort of defect wasn't checked systematically, but donors' levels deeper than 0.1 eV were 0.3 eV from measured ones on average, and anion vacancies' 0.5 eV; those tests had no larger supercell and no relaxation in the hybrid."}, "notes": ["Charges from +4 to −4 were calculated, in a supercell of 48 atoms whose images lie 10.5 Å apart. There, at one mean-value k-point, away from Γ, VASP relaxed 59 defect structures with PBEsol, and then, with r²SCAN, the best at each charge that the defect held. A relaxation stops, often at its first step in the second functional, once it is predicted to gain under 4 meV more in the first or 8 meV in the second, and that gain is counted. One that runs out of steps may have up to 50 meV left. The size correction (after Kumagai and Oba) uses a static permittivity of 9.0 to 9.1 by axis.", "Where Ag has a partly filled d or f shell, its levels are less sure, since its starting structures and spins are r²SCAN's, and a hybrid too can misplace such a shell.", "Each charge's spin was chosen in PBEsol, at a k-point that splits degenerate levels, so a higher one may be the true one. Only the nearest neighbours are listed, so longer bonds may be left out.", "The remaining notes are on the crystal's structure and ground state.", "r²SCAN puts Cu's and Ag's filled d levels too high, so such a compound's gap is typically 0.6 to 1.1 eV too narrow, and can close."], "caution": "Some of these results are doubtful; see the notes after them.", "values": {"host_band_gap_eV": 2.28, "stable_charges": [0, -1, -2], "further_charges_may_be_stable": true, "transition_levels": [{"charges": "0/-1", "above_valence_band_eV": 0.6, "below_conduction_band_eV": 1.68}, {"charges": "-1/-2", "above_valence_band_eV": 1.17, "below_conduction_band_eV": 1.1}], "capture_of_a_carrier": {"charge_before": -2, "captures": "hole", "zero_phonon_line_eV": 1.17, "relaxation_energy_eV": 0.16, "mean_phonon_energy_meV": null, "huang_rhys_factor": null, "classical_barrier_to_nonradiative_capture_eV": null, "emission_peak_if_radiative_eV": 1.02, "emission_width_at_300_K_eV": 0.21}}, "structure": {"cell": {"a": 5.756, "c": 10.392}, "sites": [["Ag", "4a", 0, 0, 0], ["Ga", "4b", 0, 0, 0.5], ["S", "8d", 0.2893, 0.25, 0.125]], "relaxed_in": "r²SCAN", "starting_structure": "a calculated one from the Materials Project"}, "ground_state": {"method": "r²SCAN", "program": "our DFT code", "energy_above_hull_meV_per_atom": 0, "magnetic_order": "none"}, "notes_on_the_results": {"notes": ["VASP then relaxed the perfect cell and eight of the defect's structures in HSE06, on the same lattice. The perfect cell's atoms moved by up to 0.01 Å, which gained 0.01 eV, and the defect's structures were given the same moves beforehand. The valence-band top is the perfect cell's highest level, moved by r²SCAN's step from its k-point to the true top. The gap of 2.28 eV is HSE06's by our DFT code on r²SCAN's structure, plus the 0.03 eV by which relaxing widened it at the cell's k-point.", "A charge of +1 isn't counted, since its last carriers may belong to the host, and stay near the defect only in so small a cell. But it may be a real state of the defect.", "With r²SCAN, VASP also relaxed the states that are stable or nearly so in a larger supercell, of 96 atoms whose images lie 13.2 Å apart, and corrected them likewise. That changed their energies by +0.05 eV at +1, +0.07 eV at 0, +0.02 eV at −1 and +0.01 eV at −2. HSE06 wasn't run in that cell, and its energies at those charges are given the same changes.", "As the Fermi level rises through the gap, the defect's charge seems to go from +1 to 0, then −1, then −2. (+1/0) isn't settled, and came out 0.10 eV above the valence-band top and 2.17 eV below the conduction-band bottom. (0/−1) lies 0.60 eV above the valence-band top and 1.68 eV below the conduction-band bottom. (−1/−2) lies 1.17 eV above the valence-band top and 1.10 eV below the conduction-band bottom.", "Counting from the valence-band top, the study from r²SCAN's energies, in HSE06's gap of 2.25 eV on r²SCAN's structure, has (0/−1) at 0.83 eV; (−1/−2) at 1.40 eV.", "At a charge of −2, it has 4 S at 2.47 to 2.50 Å, where Ga had 4 S at 2.28 Å. At a charge of −1, with one unpaired electron and 55% of the atoms' spin on three S and one Ag, it has 4 S at 2.43 to 2.49 Å, where Ga had 4 S at 2.28 Å. At a charge of 0, with two unpaired electrons and 57% of the atoms' spin on one Ag and four S, it has 4 S at 2.43 to 2.48 Å, where Ga had 4 S at 2.28 Å. At a charge of +1, with three unpaired electrons and 50% of the atoms' spin on one Ag and four S, it has 4 S at 2.43 to 2.46 Å, where Ga had 4 S at 2.28 Å.", "At a charge of +2 it can rearrange, but the best such structure that was found misses being stable by 0.26 eV where it comes nearest: it has 3 S at 2.30 to 2.43 Å, where Ga had 4 S at 2.28 Å (of which 1 S is now 3.26 Å away), and lies 1.1 Å off the site, and one S atom has moved 1.6 Å towards the defect's site.", "The defect's own relaxation in HSE06 gained 0.03 eV at +4, 0.05 eV at +3, 0.04 eV at +2, 0.01 eV at +1, 0.01 eV at 0, 0.01 eV at −1 and 0.01 eV at −2.", "At a charge of −2 the defect can capture a hole from the valence-band top, which frees 1.17 eV. The atoms then move, by 2.1 amu^½ Å in mass-weighted distance, and give 0.16 eV to phonons, so the emission peaks at 1.02 eV. Of that relaxation, 0.09 eV is the correction for the cell's size, mostly for the ions' polarisation beyond it. The motion and its forces are only those within the cell. They relax too little within the cell for the phonons' energy to be told from noise, but by a classical estimate the band is 0.21 eV wide at half its height at 300 K. As it came, that energy is 32 meV, for a Huang–Rhys factor of 4.9, which is only for information. The two states' parabolas cross 1.7 eV up, which is the classical barrier to capture without light. Any error in HSE06's gap passes into these energies. With so little relaxation the barrier can't be told from noise either. In our one test, HSE06 put the emission of C in GaN 0.6 eV too low.", "The remaining notes are on the crystal's structure and ground state.", "The crystal's relaxation began in space group Cc with 8 atoms in the primitive cell, and ended within 0.03 Å of the higher symmetry of space group I-42d."]}, "run_times": {"this_property": ["Our DFT code, r²SCAN single point, 2 runs (8 atoms): 5 s (60 k-points) and 11 s (245 k-points) on 4 vCPUs (AMD EPYC).", "Our DFT code, HSE06 single point with band energies (8 atoms, 60 k-points, bands at 5 k-points): 75 s on 16 vCPUs (AMD EPYC).", "Our DFT code, r²SCAN single point with band energies (8 atoms, 5×5×5 k-mesh, bands at 4 k-points): 12 s on 4 vCPUs (AMD EPYC).", "Our DFT code, r²SCAN DFPT Γ-point phonons, permittivity and Born charges with their ground state (8 atoms, 100 k-points, further k-points of its own for the field's response): 51 s on 16 vCPUs (AMD EPYC).", "pydefect, finite-size charge corrections, 73 runs: 2 to 6 s each on 4 vCPUs, summing to 3.1 min.", "Its runs, timed or not, include those on the perfect crystal, and the semilocal search for the defect's structures."]}}